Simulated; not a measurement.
{"formula": "TaI2Cl3", "space_group": "P-1", "property": "point defect", "of": {"defect": "Cl vacancy", "site": ["Cl", "2i", 0.2706, 0.0045, 0.2522]}, "method": {"name": "r²SCAN+rVV10 supercell at one k-point, searched from several starting structures in PBEsol, corrected for its size, and set against HSE06's band edges", "program": "VASP 6.6.1, with our DFT code for the band edges and the permittivity, and pydefect 0.10.1 for the correction", "known_error": "Seven anion vacancies' levels were 0.6 eV from measured ones on average; formation energies were 0.5 eV off for Schottky and Frenkel pairs, nearly all in halides, and a like calculation of neutral oxygen vacancies was 0.8 eV off."}, "notes": ["The remaining notes are on the crystal's structure and ground state.", "With spin–orbit coupling a gap in r²SCAN+rVV10 is usually too narrow, so it needn't be nearer the real one than the gap without."], "caution": "Some of these results are doubtful; see the notes after them.", "structure": {"cell": {"a": 6.223, "b": 6.971, "c": 10.429, "alpha": 109.41, "beta": 91.84, "gamma": 112.48}, "sites": [["Ta", "2i", 0.1092, 0.2384, 0.2195], ["I", "2i", 0.2911, 0.1741, 0.9622], ["I", "2i", 0.4962, 0.6072, 0.3456], ["Cl", "2i", 0.0983, 0.783, 0.6057], ["Cl", "2i", 0.0779, 0.5803, 0.8567], ["Cl", "2i", 0.2706, 0.0045, 0.2522]], "relaxed_in": "r²SCAN+rVV10", "starting_structure": "a calculated one from the Open Quantum Materials Database"}, "values": {"host_band_gap_eV": 2.44, "stable_charges": [1, 0], "further_charges_may_be_stable": true, "transition_levels": [{"charges": "+1/0", "above_valence_band_eV": 1.64, "below_conduction_band_eV": 0.8}], "formation_energy_with_fermi_level_at_valence_band_top_eV": {"+1": -0.64, "0": 1.0}, "formation_energy_with_fermi_level_in_mid_gap_eV": 0.58, "growth_for_these_energies": {"chemical_potentials_from_elements_at_0_K_eV": {"Cl": -1.67}, "in_equilibrium_with": ["the phases into which the crystal would decompose, in its place", "solid TaCl₅ from the Materials Project", "solid TaI₅ from the Materials Project", "solid TaI₂Cl₂ from the Materials Project"]}, "unpaired_electrons": {"+1": 0, "0": 1}, "capture_of_a_carrier": {"charge_before": 0, "captures": "hole", "zero_phonon_line_eV": 1.64, "relaxation_energy_eV": 0.2, "mean_phonon_energy_meV": 28, "huang_rhys_factor": null, "classical_barrier_to_nonradiative_capture_eV": 2.61, "emission_peak_if_radiative_eV": 1.44, "emission_width_at_300_K_eV": 0.25}}, "ground_state": {"method": "r²SCAN+rVV10", "program": "our DFT code", "energy_above_hull_meV_per_atom": 15, "magnetic_order": "none"}, "notes_on_the_results": {"notes": ["Charges from +1 to −1 were calculated, in a supercell of 48 atoms whose images lie 12.0 Å apart. There, at one mean-value k-point, away from Γ, VASP relaxed six defect structures with PBEsol, and then, with r²SCAN+rVV10, the best at each charge that the defect held. A relaxation stops, often at its first step in the second functional, once it is predicted to gain under 4 meV more in the first or 8 meV in the second, and that gain is counted. One that runs out of steps may have up to 50 meV left. The size correction (after Kumagai and Oba) uses a static permittivity of 4.9 to 8.1 by axis. Of three sites it is on the one that is lowest at a charge of +1, by 0.02 and 0.03 eV in PBEsol. Its other charges were started only there, and on another site its levels may differ.", "Aligned by the mean electrostatic potential, HSE06's valence-band top lies 0.35 eV below r²SCAN+rVV10's, and its conduction-band bottom 0.25 eV above r²SCAN+rVV10's, whose gap is 1.85 eV with the supercell's settings. These values leave out spin–orbit coupling, which narrows the ground state's gap by 0.23 eV. Unless it is said below, a deep level stays put while those edges move, so its depth changes by that edge's shift.", "At a charge of +1, its nearest Ta (at first 2.32 Å away) moves about 0.4 Å outwards. At a charge of 0, with one unpaired electron and 63% of the atoms' spin on one Ta, its nearest Ta (at first 2.32 Å away) moves about 0.35 Å outwards.", "By these energies the crystal can't form from Cl₂ and I₂ at 1000 K and 1 bar (−1.20 eV for Cl and −1.06 eV for I), so, of the growths that its competing phases allow, the one that needs the least of those gases is taken, whether or not it is the best. These energies put the crystal 15 meV per atom above its competing phases of other formulas, which is within the functional's error, so it is taken as level with them, which narrows the chemical potentials' range or fixes them.", "At a charge of 0 the defect can capture a hole from the valence-band top, which frees 1.64 eV. The atoms then move, by 5.6 amu^½ Å in mass-weighted distance, and give 0.20 eV to phonons, so the emission peaks at 1.44 eV. Of that relaxation, 0.09 eV is the correction for the cell's size, mostly for the ions' polarisation beyond it. The motion and its forces are only those within the cell. By the forces that set off that motion, the phonons' mean energy is 28 meV, and so the Huang–Rhys factor is 7.0. That makes the band 0.18 eV wide at half its height in the cold, and 0.25 eV at 300 K. The two states' parabolas cross 2.6 eV up, which is the classical barrier to capture without light. Any error in HSE06's gap passes into these energies. Stiff modes rule the phonons' mean energy, and far softer ones the atoms' motion, so that Huang–Rhys factor can't be trusted. The hole is taken from its band's edge, though by this method it first traps itself in this crystal, by 0.36 eV, which would lower the zero-phonon line by as much. In our tests in GaN, this method's emission peaks were 0.15 to 0.9 eV too low.", "A separate search, for the crystal's doping limits, found this defect lower, with a formation energy at the valence-band top of 3.27 eV at a charge of −1, though perhaps on another site. So a stable charge or a level may be missing or wrong here.", "With the Fermi level less than 0.64 eV above the valence-band top its energy is below zero, so it would form until it had pushed the Fermi level back.", "HSE06 often makes so wide a gap too narrow, by a few tenths of an eV or, in the widest, by over 2 eV, so levels may lie further from one edge or both than is given, and one just inside the true gap may be missed. The edges' error also passes into the formation energies of charged states, and of those with a shallow or localised carrier.", "The remaining notes are on the crystal's structure and ground state.", "The crystal's relaxation moved far from the starting structure.", "In our tests on crystals of molecules, so narrow a gap in r²SCAN+rVV10 was typically 25 to 40% narrower than HSE06's."]}, "run_times": {"this_property": ["Our DFT code, r²SCAN single point (12 atoms, 24 k-points): 11 s on 4 vCPUs (Intel Xeon).", "Our DFT code, r²SCAN single point (12 atoms, 120 k-points): 15 s on 16 vCPUs (Intel Xeon).", "Our DFT code, r²SCAN single point with band energies, 2 runs (12 atoms, 24 k-points): 10 s (bands at 38 k-points) and 11 s (bands at 77 k-points) on 16 vCPUs (Intel Xeon).", "Our DFT code, r²SCAN single point with band energies, 2 runs (12 atoms): 17 s (24 k-points, bands at 15 k-points) and 36 s (60 k-points, bands at 4 k-points) on 4 vCPUs (Intel Xeon).", "Our DFT code, HSE06 single point with band energies (12 atoms, 24 k-points, bands at 3 k-points): 4.4 min on 16 vCPUs (Intel Xeon).", "Our DFT code, r²SCAN DFPT Γ-point phonons, permittivity and Born charges with their ground state (12 atoms, 48 k-points, further k-points of its own for the field's response): 78 s on 16 vCPUs (Intel Xeon).", "pydefect, finite-size charge corrections, 7 runs: 2 to 3 s each on 4 vCPUs (Intel Xeon), summing to 16 s.", "Its runs, timed or not, include those on the perfect crystal, and any on an element, but not those behind its hull of competing phases."]}}